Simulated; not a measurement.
{"formula": "W2CoPt", "space_group": "I4/mmm", "property": "plasma frequency and Fermi velocity", "method": {"name": "r²SCAN", "program": "The DFT code and BoltzTraP2 26.3.1", "known_error": "In our tests on 28 metals, its plasma frequencies missed the measured ones by 13% in the median and were mostly too high, most of all in the magnets Fe and FeSn, at 1.7 and 2.6 times the measured."}, "notes": ["BoltzTraP2 interpolated the bands from 2763 irreducible k-points. The sums over the Fermi surface are at 300 K, without spin–orbit coupling. The plasma frequency is Drude's, unscreened. All electrons are taken to have one mean free path λ, which isn't calculated. Correlations that make electrons heavier are left out.", "These are the figures of the magnetic order that is given, and can change much with that order.", "The remaining notes are on the crystal's structure and ground state.", "r²SCAN puts the magnetic metals Cr, Fe and Co too low in energy beside many of their compounds, so one that has been made can seem unstable, most of all where that element is among its competing phases.", "r²SCAN can give a metal moments that are too large, or that the real one lacks, and can choose the wrong order."], "values": {"plasma_frequency_eV": 5.28, "rms_fermi_velocity_1e5_m_per_s": 5.05, "resistivity_times_mean_free_path_1e-16_ohm_m2": 10.9, "lowest_plasma_frequency_eV": 3.93, "highest_plasma_frequency_eV": 5.84, "resistivity_times_mean_free_path_along_best_axis_1e-16_ohm_m2": 8.97, "resistivity_times_mean_free_path_along_worst_axis_1e-16_ohm_m2": 19.4}, "structure": {"cell": {"a": 3.786, "c": 7.968}, "sites": [["W", "4d", 0, 0.5, 0.25], ["Co", "2a", 0, 0, 0], ["Pt", "2b", 0, 0, 0.5]], "relaxed_in": "r²SCAN", "starting_structure": "a calculated one from the Alexandria database"}, "ground_state": {"method": "r²SCAN", "program": "dft", "energy_above_hull_meV_per_atom": 104, "magnetic_order": "antiferromagnetic"}, "notes_on_the_results": {"notes": ["The plasma frequency is 5.84 eV in the ab plane and 3.93 along c, with a root mean square of 5.28. On their own k-mesh, these sums have 0.60 states per eV and atom at the Fermi level.", "The resistivity times λ is 8.97 × 10⁻¹⁶ Ω m² in the ab plane and 19.4 along c, with a harmonic mean of 10.9."]}, "run_times": {"this_property": ["r²SCAN single point with band energies, 13 runs (8 atoms, 810 k-points, spin-polarised): from 11 s (bands at 72 k-points) to 33 s (bands at 691 k-points) on 16 vCPUs, summing to 4.8 min.", "BoltzTraP2, band interpolation and Boltzmann transport, 5 runs (8 atoms, 12 bands): from 17 s (72 irreducible k-points) to 97 s (2,763 irreducible k-points) on 4 vCPUs (AMD EPYC), summing to 3.2 min.", "Together these used 90 vCPU-minutes."]}}